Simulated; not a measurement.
{"formula": "AgNi2AuO4", "space_group": "P-6m2", "property": "electric field gradients and quadrupole couplings", "method": {"name": "r²SCAN+U (U = 2.4 eV on Ni)", "program": "our DFT code", "known_error": "These runs use our DFT code's usual PAW data, as the ground state did."}, "notes": ["The gradients are for atoms at rest. Vzz is the tensor's principal value of largest size. A coupling is the size of eQVzz/h, for the isotope's tabulated quadrupole moment Q (Stone, IAEA, INDC(NDS)-0833, 2021). A site's number counts its element's sites in the structure's order.", "Spin–orbit coupling is left out, which can move the gradients at and beside Au. In our tests it moved some heavy elements' by next to nothing, and Bi's in Bi₂Se₃ by over half.", "The gradients are those of the magnetic state, whose order, uneven filling of the orbitals or slight distortion can give a site a gradient or an asymmetry that the structure's symmetry forbids. Where it makes a site's atoms differ, the largest is given. An NQR line leaves out the hyperfine field of that order, which would split it.", "The remaining notes are on the crystal's structure and ground state.", "r²SCAN+U can choose the wrong magnetic order, or give one to a crystal that really has none."], "caution": "Some of these results are doubtful; see the notes after them.", "structure": {"cell": {"a": 2.965, "c": 12.115}, "sites": [["Ag", "1a", 0, 0, 0], ["Ni", "2h", "1/3", "2/3", 0.2509], ["Au", "1f", "2/3", "1/3", 0.5], ["O", "2g", 0, 0, 0.1694], ["O", "2i", "2/3", "1/3", 0.3343]], "relaxed_in": "r²SCAN+U (U = 2.4 eV on Ni)", "starting_structure": "a calculated one from the Open Quantum Materials Database"}, "values": {"sites": {"Ag": {"Vzz_1e21_V_per_m2": -17.6, "asymmetry": 0.0}, "Ni": {"Vzz_1e21_V_per_m2": 0.15, "asymmetry": 0.0, "isotope": "61Ni", "quadrupole_coupling_size_MHz": 0.606, "highest_NQR_line_MHz": 0.303}, "Au": {"Vzz_1e21_V_per_m2": -26.3, "asymmetry": 0.0, "Vzz_axis": "along c (towards a neighbouring O)", "isotope": "197Au", "quadrupole_coupling_size_MHz": 348, "highest_NQR_line_MHz": 174}, "O1": {"Vzz_1e21_V_per_m2": 1.93, "asymmetry": 0.0, "isotope": "17O", "quadrupole_coupling_size_MHz": 1.2, "highest_NQR_line_MHz": 0.359}, "O2": {"Vzz_1e21_V_per_m2": 5.6, "asymmetry": 0.0, "isotope": "17O", "quadrupole_coupling_size_MHz": 3.46, "highest_NQR_line_MHz": 1.04}}}, "ground_state": {"method": "r²SCAN+U", "program": "our DFT code", "energy_above_hull_meV_per_atom": 6, "magnetic_order": "ferromagnetic"}, "notes_on_the_results": {"notes": ["By Löwdin's projections in our DFT code, Au's d orbitals hold 9.40 electrons, and dxy + dx²−y² − (dxz + dyz)/2 − dz² is +0.45, with z along the axis of Vzz. These counts move charge from anions to cations, so they compare only between sites with like neighbours, and to about 0.03 electron. A positive imbalance makes Vzz more positive, but uneven p orbitals, which aren't counted, often outweigh it.", "The gradient at Au is less sure than the known error says. Those of linear gold(I) were 11 to 38% too small, and those of square-planar gold(III) up to 1.9 mm/s off, most of all where the measured one is near zero.", "The gradient at Ni is less sure than the known error says. In our repeats of gradients over 0.3 × 10²¹ V/m² that passed our other checks, our DFT code's and VASP's sizes differed by over a quarter at 17 of 48 sites of Ni, against 4% of the sites of most other elements.", "At Ag, Ni, O1 and O2, a coarser mesh of k-points may change the gradient by up to a quarter, or by 0.04 × 10²¹ V/m² where it is small.", "The remaining notes are on the crystal's structure and ground state.", "The electrons with a U may settle in several states, and this is the lowest that a search found in this cell.", "The crystal comes out as a metal with its U, which suits insulators: a U favours moments, and an order of charges or orbitals that would open a gap can be missed."]}, "run_times": {"this_property": ["Our DFT code, r²SCAN+U single point with electric field gradients (8 atoms, 5,103 k-points, spin-polarised): 2.3 min on 4 vCPUs (Intel Xeon).", "Our DFT code, r²SCAN+U single point with electric field gradients on a coarser k-mesh as a check (8 atoms, 2,646 k-points, spin-polarised): 3.2 min on 4 vCPUs (Intel Xeon).", "Our DFT code, r²SCAN+U single point (8 atoms, 1,156 k-points, spin-polarised): 2.8 min on 4 vCPUs (Intel Xeon).", "Together these used 33 vCPU-minutes."]}}